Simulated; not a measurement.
{"formula": "ZnGeO3", "space_group": "R-3", "property": "Seebeck coefficient against doping and temperature", "of": {"carriers": "electrons"}, "method": {"name": "Boltzmann equation at a constant relaxation time, on HSE06's bands with spin–orbit coupling, as our own script fitted them to its levels and r²SCAN's", "program": "The DFT code and BoltzTraP2 26.3.1", "known_error": "In our only tests with gaps over 1 eV in r²SCAN, on three oxides and TiCoSb, whose gaps reach 2.2 eV, it fell short of all 14 measured coefficients, typically by a third."}, "notes": ["BoltzTraP2 interpolated the bands from 393 k-points that symmetry leaves distinct, and misses further points near the edges by about 3 meV.", "Each mass is that of one parabolic band with as many electrons and the same conductivity or Seebeck coefficient.", "The values without an axis are for grains of all orientations side by side.", "While one sign of carrier conducts, the coefficient depends on how the relaxation time changes with energy, and not on its length. The second set of values has scattering in proportion to the density of states, which in doped crystals missed measurements by more, nearly always falling short, and sometimes had the wrong sign.", "The highest power factor is sought among the dopings of 10¹⁷ to 10²¹ per cm³ that give the coefficient the carriers' own sign, and leave the Fermi level within 0.5 eV of the gap.", "Doping only moves the Fermi level in the static crystal's bands, which is crude at 10²¹ per cm³. Phonon drag and polarons are left out, and whether the crystal can be so doped or so heated isn't calculated.", "The remaining notes are on the crystal's structure and ground state.", "The gap in r²SCAN is typically 20 to 30% too narrow, by our tests."], "caution": "Some of these results are doubtful; see the notes after them.", "structure": {"cell": {"a": 4.966, "c": 13.853}, "sites": [["Zn", "6c", 0, 0, 0.1326], ["Ge", "6c", 0, 0, 0.3437], ["O", "18f", 0.015, 0.3766, 0.9237]], "relaxed_in": "r²SCAN", "starting_structure": "a calculated one from the Materials Project"}, "values": {"net_doping_per_cm3": [1e+18, 1e+19, 1e+20, 1e+21], "seebeck_coefficient_microvolt_per_K": {"300 K": [-326, -145, -38, null], "600 K": [-415, -224, -75, null], "900 K": [-468, -274, -107, null]}, "seebeck_coefficient_with_scattering_by_density_of_states_microvolt_per_K": {"300 K": [-277, -109, -22, null], "600 K": [-367, -179, -46, null], "900 K": [-419, -226, -70, null]}, "seebeck_coefficient_by_axis_microvolt_per_K": {"a": {"300 K": [-326, -146, -39, null], "600 K": [-415, -224, -75, null], "900 K": [-469, -274, -107, null]}, "c": {"300 K": [-325, -145, -38, null], "600 K": [-415, -223, -75, null], "900 K": [-468, -273, -107, null]}}, "conductivity_over_relaxation_time_1e18_per_ohm_m_s": {"300 K": [0.1, 1.0, 9.4, null], "600 K": [0.1, 0.99, 9.3, null], "900 K": [0.097, 0.97, 9.1, null]}, "conductivity_over_relaxation_time_by_axis_1e18_per_ohm_m_s": {"a": {"300 K": [0.1, 1.0, 9.6, null], "600 K": [0.1, 1.0, 9.5, null], "900 K": [0.099, 0.99, 9.3, null]}, "c": {"300 K": [0.1, 0.98, 9.0, null], "600 K": [0.097, 0.96, 8.9, null], "900 K": [0.094, 0.93, 8.8, null]}}, "fermi_level_above_the_conduction_band_bottom_eV": {"300 K": [-0.03, 0.05, 0.28, null], "600 K": [-0.12, 0.02, 0.27, null], "900 K": [-0.23, -0.04, 0.25, null]}, "conductivity_mass_in_electron_masses": {"300 K": [0.27, 0.28, 0.3, null], "600 K": [0.28, 0.28, 0.3, null], "900 K": [0.29, 0.29, 0.31, null]}, "seebeck_mass_in_electron_masses": {"300 K": [0.27, 0.27, 0.28, null], "600 K": [0.27, 0.27, 0.28, null], "900 K": [0.27, 0.28, 0.28, null]}, "highest_power_factor_over_relaxation_time_1e10_W_per_m_K2_s": {"300 K": 2.2, "600 K": 6.0, "900 K": 11}, "doping_at_that_power_factor_per_cm3": {"300 K": 1e+19, "600 K": 4e+19, "900 K": 6e+19}, "seebeck_coefficient_at_that_power_factor_microvolt_per_K": {"300 K": -130, "600 K": -132, "900 K": -135}, "gap_of_these_bands_eV": 4.42}, "ground_state": {"method": "r²SCAN", "program": "dft", "energy_above_hull_meV_per_atom": 16, "magnetic_order": "none"}, "notes_on_the_results": {"notes": ["The bands are r²SCAN's, corrected by a fit to HSE06's own levels at 46 k-points. Near the edges the fit misses a point that is left out of it by about 5 meV, on average.", "The bands have a gap of 4.42 eV, against a gap of 3.20 eV in r²SCAN with spin–orbit coupling.", "Within 0.3 eV of their bottom, the conduction bands have minima at Γ (one valley).", "A null Seebeck coefficient at one doping is where the Fermi level would lie over 0.5 eV beyond the gap, which wasn't calculated.", "The remaining notes are on the crystal's structure and ground state.", "Learned potentials relaxed some other structures of this formula and put them higher, and DFT didn't calculate them, so one may still be lower."]}, "run_times": {"this_property": ["r²SCAN+SOC single point with band energies, 5 runs (10 atoms, 98 k-points): from 7 s (bands at 16 k-points) to 33 s (bands at 151 k-points) on 16 vCPUs (AMD EPYC), summing to 96 s.", "r²SCAN+SOC single point with band energies (10 atoms, 98 k-points, bands at 10 k-points): 15 s on 4 vCPUs (AMD EPYC).", "Gaussian-process model of a hybrid's correction to the bands, 3 runs: 2 to 3 s each on 4 vCPUs (AMD EPYC), summing to 8 s.", "HSE06+SOC single point with band energies, 2 runs (10 atoms, 50 k-points, light settings): 3.1 min (bands at 16 k-points) and 4.6 min (bands at 20 k-points) on 16 vCPUs (AMD EPYC).", "BoltzTraP2, band interpolation and Boltzmann transport (10 atoms, 10 bands, 393 irreducible k-points): 11 s on 4 vCPUs (AMD EPYC).", "BoltzTraP2, band interpolation and search for valleys (10 atoms, 10 bands, 393 irreducible k-points): 9 s on 4 vCPUs (AMD EPYC).", "Together these used 2.5 vCPU-hours."]}}